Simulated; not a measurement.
{"what": "The passage of one Bi atom through monolayer 1H-MoS₂ with a vacancy of one Mo and three of its S neighbours (cut from the upper face).", "series": ["Metals through monolayer 1H-MoS₂ with a vacancy of one Mo and three of its S neighbours (cut from the upper face) (the metal changes)", "Bi through openings in monolayer 1H-MoS₂ (the opening changes)"], "method": "Plane-wave PAW DFT in our DFT code, with a smooth cutoff about 450 eV, Gaussian smearing of 0.01 eV, a dipole correction and a search for lower electronic states at each minimum and top. Structures, and every value that names no other method, are from r²SCAN+rVV10 on Γ alone, at its own lattice constant. The values of HSE06+rVV10, rev-vdW-DF2, RPBE are single points at those structures, and not their own minima or saddles. HSE06's rVV10 has our DFT code's own fitted damping. RPBE has no dispersion. Each value under energies includes the change that r²SCAN+rVV10 gave on a Γ-centred 3×3 k-mesh. The periodic cell is neutral, with one guest, and the sheet free-standing, with no substrate, metal film or field. Energies are static, with no zero-point or thermal terms, and with collinear spin and no spin–orbit coupling.", "search": "The learned potential PET-MAD-S 1.6 proposed the structures: it dropped the atom on up to ten spots of each face (or of one, where they're alike) and put it at 16 random places in the sheet, all within 2.4 Å of the defect's middle, and relaxed 6 ways through, of which 1 had its minima relaxed in DFT. The minima and tops given here were then relaxed in r²SCAN+rVV10, with every atom free and the cell fixed, the tops by a climbing elastic band. The atom was also dropped into the widest channel in r²SCAN+rVV10 itself. The path is the lowest over all those hops, which may be joined through copies by symmetry. Hops that looked far lower than the highest weren't climbed. No path was tried on which the atom stays behind in place of one of the sheet's, so a lower route may exist. The landings and the path were chosen on the coarser k-mesh. In choosing the deepest minimum, one more within 0.15 eV of the lowest was also compared on the finer one.", "lab_check": "The barriers are unchecked, as we found no measured one for a metal's passage through a known opening. Against related measurements, mostly on supported sheets or bulk crystals, r²SCAN+rVV10 missed two of our marks. Taking a top under the free atom's energy plus 0.3 eV as passable, it gave 4 of 5 reported outcomes (3 of them inferred with DFT's help), but not the only one that was blocked, Au at bilayer silica. For K on graphene it gave a binding 46% (0.46 eV) stronger, and a height just over 7% lower, than those on graphite, against marks of 25% and 7%. It met our marks on 6 bond lengths in graphene's holes (1.2% off on average; 4 are EXAFS fits of N-doped carbon powders) and on adatoms' sites and magnetism (5 of 6 right, but not Co's site).", "known_errors": "The search can miss a lower path or minimum. A second one, with other random starts and twice the effort, moved 5 of 58 random cases' barriers by over 0.1 eV: one down by 0.4 eV (53%), and four up by 8 to 14%. Another learned potential led DFT to a barrier over 0.1 eV lower in 2 of 27 (by 4 to 5%), and to such a deeper minimum in 1 of 28 (by 7% of its binding). Cells about twice as large moved 10 barriers by 0.05 eV on average (1.5% of their mean, but 45% of the smallest), and their binding energies by up to 7%, though the cases that depend most on the k-mesh weren't among them. In 4 cases VASP, on the same structures, differed by up to 0.02 eV in the barrier (at most 8%) and up to 0.13 eV in the binding energy (29% of that one).", "definitions": "A minimum counts if the guest has pulled none of the sheet's atoms from its place and lies within 3.2 Å of the defect's axis, or else only where no other was found. A landing is the lowest such one that an atom dropped from that side relaxed into, which can lie within the sheet, or at which the proposed paths stopped at over 2.1 Å from the middle on that side, if the way from there has the same top. A barrier is the path's top over that landing, so it leaves out the energy to get away again afterwards. The binding energy is the free atom's and the empty sheet's, less that of the deepest minimum that counts, which needn't lie on the path. A height is over the sheet's middle plane, as that lies about the atom. The solid metal is rhombohedral Bi.", "empty_sheet": {"cell": "Mo26S51", "unstrained_lattice_constant_A": 3.172, "faces_are_alike": false, "widest_straight_channel_radius_to_the_nuclei_A": 1.73, "cell_moment_muB": {"r²SCAN+rVV10": 0.0, "HSE06+rVV10": 0.0, "rev-vdW-DF2": 0.0, "RPBE": 0.0}, "highest_filled_and_lowest_empty_level_from_the_upper_vacuum_eV": {"r²SCAN+rVV10": [-5.88, -4.88], "HSE06+rVV10": [-6.18, -4.74]}, "about": "This is the lowest form that was found from starts near the plain cut. One whose atoms have hopped to other sites could be lower.", "largest_move_as_the_opening_relaxed_A": 2.43, "rebuilt": "Its lowest form that was found, which is used here, has moved one S from a height of -1.6 to 0.8 Å."}, "free_atom_moment_muB": {"r²SCAN+rVV10": 3.0, "HSE06+rVV10": 3.0, "rev-vdW-DF2": 3.0, "RPBE": 3.0}, "outcome": "In r²SCAN+rVV10 the opening holds the atom 2.0 eV more tightly than the perfect sheet does, so getting away costs more than passing.", "energies": {"barrier_from_above_eV": {"r²SCAN+rVV10": 1.68, "HSE06+rVV10": 1.67, "rev-vdW-DF2": 1.57, "RPBE": 1.49}, "barrier_from_below_eV": {"r²SCAN+rVV10": 1.61, "HSE06+rVV10": 1.59, "rev-vdW-DF2": 1.51, "RPBE": 1.45}, "binding_energy_eV": {"r²SCAN+rVV10": 2.37, "HSE06+rVV10": 2.84, "rev-vdW-DF2": 2.65, "RPBE": 1.62}, "top_over_the_free_atom_eV": {"r²SCAN+rVV10": -0.7, "HSE06+rVV10": -1.17, "rev-vdW-DF2": -1.07, "RPBE": -0.13}, "deepest_minimum_over_the_solid_metal_eV": {"r²SCAN+rVV10": 0.17}, "top_over_the_solid_metal_eV": {"r²SCAN+rVV10": 1.85}, "deepest_minimum_over_an_adatom_on_the_perfect_sheet_eV": {"r²SCAN+rVV10": -2.05, "HSE06+rVV10": -2.47, "rev-vdW-DF2": -2.25, "RPBE": -1.67}, "top_over_an_adatom_on_the_perfect_sheet_eV": {"r²SCAN+rVV10": -0.37, "HSE06+rVV10": -0.8, "rev-vdW-DF2": -0.67, "RPBE": -0.18}}, "agreement": {"barrier_from_above": "The 4 functionals span 0.19 eV (11% of r²SCAN+rVV10's value), and agree on the sign.", "binding_energy": "The 4 functionals span 1.22 eV (51% of r²SCAN+rVV10's value), and agree on the sign.", "top_over_the_free_atom": "The 4 functionals span 1.04 eV (149% of r²SCAN+rVV10's value), and agree on the sign."}, "rates": {"about": "log₁₀ of the passages a second of an atom at the upper landing, by Arrhenius's law with an assumed, and not calculated, attempt frequency of 10¹³ per second. It leaves out getting away on the far side, and the atom's leaving by easier ways.", "at_100_C": {"r²SCAN+rVV10": -9.7, "HSE06+rVV10": -9.6, "rev-vdW-DF2": -8.2, "RPBE": -7.1, "spread_in_decades": 2.6}, "at_400_C": {"r²SCAN+rVV10": 0.4, "HSE06+rVV10": 0.5, "rev-vdW-DF2": 1.2, "RPBE": 1.8, "spread_in_decades": 1.4}}, "landing_from_above": {"height_A": 1.88, "nearest_neighbours_A": {"S": [2.73], "Mo": [2.84, 2.88]}, "guest_hirshfeld_moment_muB": 0.05, "guest_bader_charge_e": 0.46, "largest_move_of_a_sheet_atom_A": 0.3, "cell_moment_muB": {"r²SCAN+rVV10": 1.0, "HSE06+rVV10": 1.0, "rev-vdW-DF2": 1.0, "RPBE": 1.0}, "highest_filled_and_lowest_empty_level_from_the_upper_vacuum_eV": {"r²SCAN+rVV10": [-5.57, -5.11], "HSE06+rVV10": [-5.9, -4.96]}}, "landing_from_below": {"height_A": -2.26, "nearest_neighbours_A": {"Mo": [2.85, 2.85]}, "guest_hirshfeld_moment_muB": 0.07, "guest_bader_charge_e": 0.58, "largest_move_of_a_sheet_atom_A": 0.32, "cell_moment_muB": {"r²SCAN+rVV10": 1.0, "HSE06+rVV10": 1.0, "rev-vdW-DF2": 1.0, "RPBE": 1.0}, "highest_filled_and_lowest_empty_level_from_the_upper_vacuum_eV": {"r²SCAN+rVV10": [-5.7, -5.32], "HSE06+rVV10": [-5.96, -5.18]}}, "top_of_the_path": {"height_A": -1.08, "nearest_neighbours_A": {"S": [2.54, 2.6], "Mo": [2.8, 2.94]}, "guest_hirshfeld_moment_muB": 0.1, "guest_bader_charge_e": 0.69, "largest_move_of_a_sheet_atom_A": 1.26, "cell_moment_muB": {"r²SCAN+rVV10": 1.0, "HSE06+rVV10": 1.0, "rev-vdW-DF2": 1.0, "RPBE": 1.0}, "highest_filled_and_lowest_empty_level_from_the_upper_vacuum_eV": {"r²SCAN+rVV10": [-5.75, -5.3], "HSE06+rVV10": [-6.0, -5.19]}, "energy_of_bending_the_sheet_alone_eV": 2.53}, "path": {"about": "From above to below, in r²SCAN+rVV10, without the finer mesh. Energies count from the landing from above, and the images' include the smearing's entropy.", "steps": [{"minimum_eV": 0.0, "height_A": 1.88, "nearest_neighbours_A": {"S": [2.73], "Mo": [2.84, 2.88]}}, {"hop": "climbed", "top_eV": 1.19, "images_height_A": [1.88, 1.86, 1.86, 1.64, 0.99, 0.32], "images_eV": [0.0, 0.16, 0.03, 0.79, 1.19, 0.9], "images_cell_moment_muB": [1.0, 1.0, 1.0, 1.0, 1.0, 1.0], "its_dips_relaxed": [{"minimum_eV": 0.0, "height_A": 1.88, "nearest_neighbours_A": {"S": [2.73], "Mo": [2.84, 2.89]}}]}, {"minimum_eV": 0.9, "height_A": 0.32, "nearest_neighbours_A": {"S": [2.56], "Mo": [3.02, 3.04, 3.19, 3.23]}}, {"hop": "climbed", "top_eV": 1.71, "images_height_A": [0.32, -0.28, -1.08, -1.66, -2.11, -2.26], "images_eV": [0.9, 1.15, 1.71, 1.37, 0.38, 0.09], "images_cell_moment_muB": [1.0, 1.0, 1.0, 1.0, 1.0, 1.0]}, {"minimum_eV": 0.09, "height_A": -2.26, "nearest_neighbours_A": {"Mo": [2.85, 2.85]}}], "crosses_this_far_from_the_axis_A": 0.2}, "structures": {"about": "Cartesian positions in Å, from r²SCAN+rVV10, of the guest and of 24 of the sheet's atoms about its way.", "cell": [[14.276, 8.242, 0.0], [-14.276, 8.242, 0.0], [0.0, 0.0, 17.0]], "empty": ["Mo 3.17 0.05 -0.02", "S 4.70 -0.86 1.54", "S 4.72 -0.91 -1.57", "S -3.02 1.74 1.44", "S -3.20 1.85 -1.69", "S 1.18 -0.68 0.83", "Mo -1.60 2.76 -0.19", "S 0.07 1.60 -1.20", "Mo 1.65 2.79 -0.08", "S 3.13 1.86 1.53", "S 3.20 1.80 -1.61", "S 1.57 4.56 1.51", "Mo -1.59 -2.82 -0.08", "S -0.04 -3.64 1.53", "S 0.04 -3.67 -1.61", "Mo 1.54 -2.77 -0.02", "S 3.09 -3.64 1.54", "S 3.15 -3.63 -1.57", "S -3.16 -3.64 1.51", "S -3.14 -3.70 -1.62", "S -4.68 -0.89 1.46", "S -4.79 -0.90 -1.66", "Mo -3.19 0.00 -0.19", "S -1.35 -0.86 -1.20"], "landing_from_above": ["Bi -1.36 -0.78 1.93", "Mo 3.14 0.07 0.00", "S 4.69 -0.86 1.53", "S 4.68 -0.89 -1.57", "S -3.13 1.89 1.48", "S -3.17 1.86 -1.64", "S 1.15 -0.76 0.84", "Mo -1.59 2.79 -0.11", "S 0.04 1.51 -1.03", "Mo 1.64 2.78 -0.06", "S 3.12 1.87 1.56", "S 3.18 1.81 -1.60", "S 1.57 4.57 1.52", "Mo -1.57 -2.84 -0.08", "S 0.01 -3.71 1.50", "S 0.06 -3.68 -1.64", "Mo 1.59 -2.82 -0.04", "S 3.13 -3.68 1.52", "S 3.18 -3.65 -1.61", "S -3.14 -3.66 1.53", "S -3.19 -3.70 -1.60", "S -4.69 -0.89 1.52", "S -4.74 -0.93 -1.60", "Mo -3.17 0.07 -0.08", "S -1.50 -0.95 -1.44"], "landing_from_below": ["Bi 1.47 -0.84 -2.12", "Mo 3.20 0.09 -0.06", "S 4.72 -0.90 1.52", "S 4.74 -0.90 -1.61", "S -3.01 1.74 1.43", "S -3.20 1.85 -1.72", "S 1.32 -0.76 1.10", "Mo -1.60 2.75 -0.20", "S 0.11 1.61 -1.23", "Mo 1.65 2.83 -0.10", "S 3.11 1.89 1.53", "S 3.23 1.88 -1.62", "S 1.56 4.58 1.52", "Mo -1.63 -2.84 -0.11", "S -0.08 -3.64 1.52", "S -0.01 -3.74 -1.62", "Mo 1.52 -2.81 -0.06", "S 3.14 -3.63 1.51", "S 3.15 -3.65 -1.61", "S -3.18 -3.64 1.51", "S -3.18 -3.73 -1.63", "S -4.66 -0.89 1.45", "S -4.79 -0.90 -1.67", "Mo -3.18 0.01 -0.20", "S -1.36 -0.90 -1.25"], "top_of_the_path": ["Bi 0.22 -0.64 -1.11", "Mo 3.22 0.04 0.09", "S 4.77 -0.87 1.62", "S 4.72 -0.92 -1.50", "S -2.98 1.64 1.35", "S -3.20 1.88 -1.73", "S 1.44 -0.75 1.37", "Mo -1.59 2.80 -0.18", "S 0.06 1.93 -1.51", "Mo 1.64 2.84 -0.06", "S 3.12 1.90 1.59", "S 3.19 1.78 -1.55", "S 1.56 4.58 1.56", "Mo -1.66 -2.75 -0.32", "S -0.15 -3.57 1.43", "S 0.07 -3.74 -1.68", "Mo 1.58 -2.82 -0.01", "S 3.12 -3.64 1.61", "S 3.19 -3.65 -1.54", "S -3.13 -3.56 1.38", "S -3.23 -3.78 -1.74", "S -4.59 -0.92 1.36", "S -4.88 -0.92 -1.74", "Mo -3.16 -0.08 -0.36", "S -2.00 -1.14 -2.24"]}, "run_times": ["relaxation with r²SCAN+rVV10 in our DFT code (3 atoms): 6 s on 8 vCPUs (AMD EPYC).", "starting structures, relaxed by the learned potential PET-MAD-S 1.6 (77 atoms): 66 s on 4 vCPUs (AMD EPYC).", "r²SCAN+rVV10 relaxations in our DFT code, with searches for lower electronic states, 33 runs (77 to 78 atoms): 94 to 616 s each on 16 vCPUs (AMD EPYC).", "a search for resting places and paths, by the learned potential PET-MAD-S 1.6 (78 atoms): 431 s on 8 vCPUs (Intel Xeon).", "r²SCAN+rVV10 climbing elastic band in our DFT code, with a search for lower electronic states at its top, 2 runs (78 atoms): 1,764 to 2,413 s each on 16 vCPUs (AMD EPYC).", "single points in our DFT code, with searches for lower electronic states, by r²SCAN+rVV10, rev-vdW-DF2, RPBE, 6 runs (1 to 78 atoms): 51 to 1,411 s each on 16 vCPUs (AMD EPYC, AMD EPYC 9755).", "HSE06+rVV10 single point in our DFT code, started from r²SCAN+rVV10's, with searches for lower electronic states, 5 runs (1 to 78 atoms): 17 to 110 s each on one H200.", "single points in our DFT code, with searches for lower electronic states, by r²SCAN+rVV10 (77 atoms): 423 s on 16 vCPUs (AMD EPYC).", "r²SCAN+rVV10 relaxation of the solid metal in our DFT code (2 atoms): 22 s on 8 vCPUs (AMD EPYC)."]}